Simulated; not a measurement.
{"formula": "ZrO2", "space_group": "P2_1/c", "property": "a dopant's or impurity's charge states, levels and formation energy", "of": {"defect": "F on O's site", "site": ["O", "4e", 0.4311, 0.167, 0.6554]}, "series": ["Guests on O's site in ZrO2 (P2_1/c)", "F on O's site in different crystals"], "results": {"r²SCAN": {"method": {"name": "r²SCAN supercell at one k-point, searched from several starting structures in PBEsol, corrected for its size, and set against HSE06's band edges, with the energies of the states that are stable or nearly so from a larger supercell of 144 atoms", "program": "VASP 6.6.1 for the supercells and the alignment of the band edges, and our DFT code for the host's permittivities, gap in HSE06 and competing phases, with our own scripts for the search, the relaxations and the size correction", "known_error": "As it's run here, 16 levels of single donors were 0.12 eV from measured ones on average, or 39% of their mean depth. It gave no value for 4 more, which may be the harder ones. The tests of the method as it's run here weren't blind: the calculation, and our rules for which values count, were refined after results on those cases had been seen, though nothing was fitted to them. With earlier builds and no larger supercell, a blind test missed our pass mark on 20 donors, whose depths were 0.15 eV from measured ones on average (75% of the mean depth). Formation energies were checked only for 8 interstitial 3d metals in Si, and were 0.43 eV (16%) from measured ones on average, and mostly too low.", "formation_energies": "They are VASP's, all lowered by 0.07 eV, which is our DFT code's difference from it on single points at a charge of +1, each with its own elements. That is because VASP's PAW files here are lighter."}, "values": {"host_band_gap_in_HSE06_eV": 5.21, "stable_charges": [1, 0], "further_charges_may_be_stable": true, "transition_levels": [{"charges": "+1/0", "rests_on": "the carrier's orbital in the distorted cell without it, which avoids self-interaction", "above_valence_band_eV": 4.8, "below_conduction_band_eV": 0.4, "kind": "electron localised at the defect"}], "formation_energy_with_fermi_level_at_valence_band_top_eV": {"+1": -4.26, "0": 0.54}, "formation_energy_with_fermi_level_in_mid_gap_eV": -1.66, "growth_for_these_energies": {"favours_the_defect": "most", "chemical_potentials_from_elements_at_0_K_eV": {"F": -4.97, "O": -5.42}, "in_equilibrium_with": ["solid ZrO (structure by analogy)", "solid ZrF₄ from the Materials Project"]}, "unpaired_electrons": {"+1": 0, "0": 1}, "capture_of_a_carrier": {"charge_before": 0, "captures": "hole", "zero_phonon_line_eV": 4.8, "relaxation_energy_eV": 0.7, "mean_phonon_energy_meV": 69, "huang_rhys_factor": 10.1, "classical_barrier_to_nonradiative_capture_eV": 6.01, "emission_peak_if_radiative_eV": 4.1, "emission_width_at_300_K_eV": 0.56}}, "bader_charges": {"method": "Bader's partition of r²SCAN's density in our DFT code, on VASP's structures and spins, in units of e. They are usually much smaller than formal charges.", "by_the_cell's_charge": {"+1": {"guest": -0.8, "atom_that_it_replaces": -1.32, "nearest_neighbours": [{"element": "Zr", "count": 3, "mean_charge": 2.7, "in_the_perfect_crystal": 2.69}, {"element": "O", "count": 2, "mean_charge": -1.34, "in_the_perfect_crystal": -1.34}]}}}, "second_code": {"method": "Our DFT code repeated the stable states in r²SCAN as single points on VASP's structures and spins, with its own PAW files and its own energies of the elements. It then searched each for a lower electronic state, with the spin free and the atoms held. The structures, the band edges, any change in a larger supercell and any hydrogen-like estimate are taken from the first calculation, so those aren't checked. For a localised carrier only the closed shell at its structure was repeated, since its energy is taken from that.", "levels_above_valence_band": {"(+1/0)": {"VASP_eV": 4.8, "dft_eV": 4.81, "difference_as_percent_of_the_gap": 0.1}}, "formation_energy_from_the_elements_in_mid_gap": {"VASP_eV": -1.14, "dft_eV": -1.21, "difference_as_percent": -6.3}, "search_by_charge": {"+1": "It found no state more than 0.05 eV lower."}}}, "HSE06": {"method": {"name": "HSE06 supercell at one k-point, with the atoms relaxed from where r²SCAN left them after a search in PBEsol, and corrected for its size, with r²SCAN's changes of energy in a larger supercell of 144 atoms", "program": "Our DFT code, after the semilocal runs in VASP 6.6.1, with our own scripts for the search, the relaxations and the size correction", "known_error": "As it's run here, 19 levels of single donors were 0.10 eV from measured ones on average, or 32% of their mean depth. It gave no value for 1 more, which may be the harder ones. The tests of the method as it's run here weren't blind: the calculation, and our rules for which values count, were refined after results on those cases had been seen, though nothing was fitted to them. With an earlier build of VASP, no larger supercell and the atoms held, a blind test missed our pass mark on 20 donors, whose depths were 0.13 eV from measured ones on average (59% of the mean depth)."}, "values": {"host_band_gap_eV": 5.29, "stable_charges": [1, 0], "further_charges_may_be_stable": true, "transition_levels": [{"charges": "+1/0", "above_valence_band_eV": 5.13, "below_conduction_band_eV": 0.16}], "capture_of_a_carrier": {"charge_before": 0, "captures": "hole", "zero_phonon_line_eV": 5.13, "relaxation_energy_eV": 0.84, "mean_phonon_energy_meV": 69, "huang_rhys_factor": 12.2, "classical_barrier_to_nonradiative_capture_eV": 5.49, "emission_peak_if_radiative_eV": 4.29, "emission_width_at_300_K_eV": 0.61}}}, "DD-RSH-CAM": {"method": {"name": "DD-RSH-CAM supercell at one k-point, with the atoms relaxed from where r²SCAN left them after a search in PBEsol, and corrected for its size, with r²SCAN's changes of energy in a larger supercell of 144 atoms", "program": "Our DFT code, after the semilocal runs in VASP 6.6.1, with our own scripts for the search, the relaxations and the size correction", "known_error": "As it's run here, 20 levels of single donors were 0.15 eV from measured ones on average, or 50% of their mean depth, and mostly too deep. The tests of the method as it's run here weren't blind: the calculation, and our rules for which values count, were refined after results on those cases had been seen, though nothing was fitted to them. With an earlier build of VASP, no larger supercell and the atoms held, a blind test missed our pass mark on 17 donors, whose depths were 0.19 eV from measured ones on average (79% of the mean depth)."}, "values": {"host_band_gap_eV": 6.33, "stable_charges": [1, 0], "further_charges_may_be_stable": true, "transition_levels": [{"charges": "+1/0", "above_valence_band_eV": 5.84, "below_conduction_band_eV": 0.48}], "capture_of_a_carrier": {"charge_before": 0, "captures": "hole", "zero_phonon_line_eV": 5.84, "relaxation_energy_eV": 0.94, "mean_phonon_energy_meV": 71, "huang_rhys_factor": 13.3, "classical_barrier_to_nonradiative_capture_eV": 6.42, "emission_peak_if_radiative_eV": 4.91, "emission_width_at_300_K_eV": 0.65}}}}, "agreement": "The functionals r²SCAN, HSE06 and DD-RSH-CAM agree that this defect can turn positive (a donor level), and that it is stable at a charge of +1 and 0. A level counts here however deep it is, and needn't dope the crystal. Further charges may be stable in each. The one level that can be compared is (+1/0): r²SCAN, HSE06 and DD-RSH-CAM put it 92%, 97% and 92% of the way up their gaps, and differ by 5% of the gap. These results aren't independent: the hybrids start from r²SCAN's structures and spins, or from each other's, and try no other charge, and r²SCAN takes HSE06's band edges.", "formation_energy_from_the_elements_in_mid_gap": {"about": "The guest comes from its element at 0 K, and any atom that it replaces returns to its own, so no compound limits their chemical potentials. The Fermi level is in the middle of HSE06's gap, and each method has its own lowest charge there. The elements have r²SCAN's structures and magnetic orders in each method, but for weak moments and moves worth under 0.05 eV, and any change that r²SCAN found in a larger supercell is added in each. Unless it's noted otherwise, the r²SCAN and rev-vdW-DF2 values are VASP's, shifted by our DFT code's difference from it on single points in r²SCAN. The HSE06 value comes from the same code and supercells as its levels, with no dispersion forces. The rev-vdW-DF2 value comes from single points in VASP on r²SCAN's structures and spins, at each charge within 0.5 eV of the lowest in r²SCAN. HSE06's and rev-vdW-DF2's formation energies haven't been checked against measurements.", "r²SCAN": {"program": "VASP, shifted towards our DFT code", "charge": 1, "energy_eV": -1.21}, "HSE06": {"program": "our DFT code", "charge": 1, "energy_eV": -1.24, "by_charge_with_fermi_level_at_valence_band_top_eV": {"+1": -3.89, "0": 1.24}}, "rev-vdW-DF2": {"program": "VASP, shifted towards our DFT code", "charge": 1, "energy_eV": -0.92}, "agreement": {"on_the_sign": "they agree", "spread_eV": 0.32, "spread_as_percent_of_the_mean_size": 28}}, "explaining_quantities": {"about": "These are for the first supercell, and the charges that came out stable, except those whose energy is only an estimate. Each functional relaxes from the last one's structure, and stops once it's predicted to gain under 8 meV more (16 in r²SCAN, after its first step), so distances may be a few hundredths of an Å off its own minimum, or still the last one's. One k-point can split bonds that should be equal, by as much as 6% for a soft centre in a narrow gap, and so a splitting of that size doesn't show a real distortion. A guest's move off its site may be false too. Orbitals are Kohn–Sham ones at the supercell's one k-point, which misses the band edges, and count from that functional's own valence-band top with no correction for the cell's charge, so they aren't transition levels. The nearest atoms needn't all be bonded.", "host_band_edges_on_r²SCAN's_structure_with_the_mean_potentials_aligned": {"r²SCAN": {"valence_band_top_eV": 0.0, "conduction_band_bottom_eV": 4.15}, "HSE06": {"valence_band_top_eV": -0.7, "conduction_band_bottom_eV": 4.51}}, "host_static_permittivity_in_r²SCAN_principal_values": [16.5, 21.0, 22.8], "r²SCAN": {"moments_and_shares": "within VASP's atomic spheres", "nearest_atoms_of_the_replaced_atom_Å": {"Zr": [2.05, 2.07, 2.16], "O": [2.55]}, "by_charge": {"+1": {"no_atom_moved_in_this_functional": true, "nearest_atoms_Å": {"Zr": [2.17, 2.2, 2.3], "O": [2.5, 2.56]}, "guest_off_its_site_Å": 0.06, "largest_move_of_a_host_atom_Å": 0.15, "the_cell's_moment_μB": 0, "highest_filled_orbital": {"eV": -0.08, "percent_on_the_guest": 0}, "lowest_empty_orbital": {"eV": 4.3, "percent_on_the_guest": 0}}, "0": {"nearest_atoms_Å": {"Zr": [2.14, 2.2, 2.29], "O": [2.52, 2.56]}, "guest_off_its_site_Å": 0.1, "largest_move_of_a_host_atom_Å": 0.17, "percent_of_the_trapped_carrier_on_the_guest": 1}}}, "HSE06": {"moments_and_shares": "Hirshfeld's and Voronoi's, in our DFT code", "nearest_atoms_of_the_replaced_atom_Å": {"Zr": [2.06, 2.06, 2.15], "O": [2.54]}, "by_charge": {"+1": {"nearest_atoms_Å": {"Zr": [2.17, 2.2, 2.3], "O": [2.5, 2.55]}, "guest_off_its_site_Å": 0.07, "largest_move_of_a_host_atom_Å": 0.15, "the_cell's_moment_μB": 0, "highest_filled_orbital": {"eV": -0.08, "percent_on_the_guest": 0}, "lowest_empty_orbital": {"eV": 5.45, "percent_on_the_guest": 0}}, "0": {"nearest_atoms_Å": {"Zr": [2.14, 2.21, 2.29], "O": [2.51, 2.56]}, "guest_off_its_site_Å": 0.11, "largest_move_of_a_host_atom_Å": 0.19, "the_cell's_moment_μB": 1, "moment_on_the_guest_μB": 0.02, "highest_filled_orbital": {"eV": 4.55, "percent_on_the_guest": 5}, "lowest_empty_orbital": {"eV": 5.46, "percent_on_the_guest": 0}}}}, "DD-RSH-CAM": {"moments_and_shares": "Hirshfeld's and Voronoi's, in our DFT code", "nearest_atoms_of_the_replaced_atom_Å": {"Zr": [2.05, 2.07, 2.14], "O": [2.53, 2.56]}, "by_charge": {"+1": {"nearest_atoms_Å": {"Zr": [2.17, 2.2, 2.29], "O": [2.48, 2.54, 2.7]}, "guest_off_its_site_Å": 0.07, "largest_move_of_a_host_atom_Å": 0.15, "the_cell's_moment_μB": 0, "highest_filled_orbital": {"eV": -0.09, "percent_on_the_guest": 0}, "lowest_empty_orbital": {"eV": 6.5, "percent_on_the_guest": 0}}, "0": {"nearest_atoms_Å": {"Zr": [2.13, 2.22, 2.27], "O": [2.49, 2.56]}, "guest_off_its_site_Å": 0.11, "largest_move_of_a_host_atom_Å": 0.2, "the_cell's_moment_μB": 1, "moment_on_the_guest_μB": 0.03, "highest_filled_orbital": {"eV": 4.89, "percent_on_the_guest": 5}, "lowest_empty_orbital": {"eV": 6.5, "percent_on_the_guest": 0}}}}}, "structure": {"host": {"relaxed_in": "r²SCAN", "relaxed_by": "our DFT code", "cell": {"a": 5.153, "b": 5.225, "c": 5.33, "beta": 99.41}, "sites": [["Zr", "4e", 0.2239, 0.0421, 0.2903], ["O", "4e", 0.0504, 0.7427, 0.5221], ["O", "4e", 0.4311, 0.167, 0.6554]], "starting_structure": "a measured one from the Crystallography Open Database"}, "defect_in_r²SCAN": {"supercell_vectors_Å": [[6.014, -5.225, -5.27], [6.014, 5.225, -5.27], [3.43, 0.0, 10.51]], "the_16_nearest_atoms_from_the_guest_by_charge_Å": {"+1": [["Zr", 1.81, -1.17, 0.27], ["Zr", -1.31, 1.61, 0.73], ["Zr", -0.83, -0.71, -2.03], ["O", -2.27, 0.46, -0.94], ["O", 0.93, -1.74, -1.63], ["O", -0.47, 0.83, 2.55], ["O", 0.49, 2.57, 0.94], ["O", 0.37, 0.83, -2.63], ["O", 0.51, -2.59, 0.96], ["O", 2.35, 0.35, 1.65], ["O", 2.78, 0.44, -0.97], ["O", -1.86, -2.21, -0.74], ["O", -2.82, 0.39, 1.67], ["Zr", -3.46, -1.11, 0.26], ["O", -1.91, 3.02, -0.72], ["Zr", 1.25, 1.93, 2.87]], "0": [["Zr", 1.76, -1.18, 0.29], ["Zr", -1.37, 1.54, 0.78], ["Zr", -0.86, -0.71, -2.0], ["O", 0.88, -1.74, -1.6], ["O", -2.34, 0.44, -0.94], ["O", 0.33, 0.85, -2.61], ["O", 0.48, 2.56, 0.98], ["O", -0.54, 0.83, 2.62], ["O", 0.47, -2.6, 0.99], ["O", 2.31, 0.34, 1.68], ["O", 2.73, 0.44, -0.94], ["O", -1.89, -2.21, -0.71], ["O", -3.0, 0.38, 1.77], ["Zr", -3.47, -1.1, 0.3], ["O", -1.97, 3.01, -0.71], ["Zr", 1.2, 1.93, 2.89]]}}}, "notes": {"on all the methods": ["Charges from +1 to −1 were calculated, in a supercell of 72 atoms whose images lie 9.6 Å apart. There, at one mean-value k-point, away from Γ, VASP relaxed 31 defect structures with PBEsol, and then, with r²SCAN, the best at each charge that the defect held. A relaxation stops, often at its first step in the second functional, once it is predicted to gain under 4 meV more in the first or 8 meV in the second (16 after its first step), and that gain is counted. One that runs out of steps may have up to 50 meV left. The size correction (after Kumagai and Oba) uses a static permittivity of 17 to 23 by axis. Of the structures in PBEsol, 4 began from random distortions on the reported site, at a charge of +1. Where PBEsol left other forms near the best there, the lowest few were relaxed in r²SCAN too. That stage found no clearly lower state that is counted. Each of two sites of O had its own search through the charges. The numbers here are for the site O2, on which the defect costs least in r²SCAN, to within 0.05 eV, at a charge of 0.", "At a charge of −1 the extra electrons spread widely from each of the search's usual starting structures that settled in PBEsol, whose conduction band lies too low. So four distorted starting structures were relaxed again at a k-point where that band lies 0.08 eV higher. None gave a settled structure with those electrons localised in the gap. A DX centre isn't ruled out.", "The levels on the other site are only for information, and are from r²SCAN's energies in the first supercell, counted from HSE06's valence-band top. On O1 it costs 0.48 eV more in mid-gap, and has (+1/0) at 4.88 eV.", "Only the nearest neighbours are listed, so longer bonds may be left out.", "An element's sites are numbered in the order in which the structure lists them.", "Every value leaves out spin–orbit coupling, which in r²SCAN hardly changes the host's gap.", "The host was relaxed with its symmetry kept. On a coarser k-mesh that both codes took, VASP's gap with the supercell's PAW files differs from our DFT code's in HSE06 by +0.003 eV (+0.1%), and in DD-RSH-CAM by +0.014 eV (+0.2%).", "DD-RSH-CAM's share of exact exchange comes from the electronic permittivity in r²SCAN, and wasn't made self-consistent. Fitted to the screening in the random-phase approximation on r²SCAN's bands, its inverse range is 1.47 Å⁻¹.", "The search can still miss a lower structure. In 91 settled defects of a random sample, twelve further random starting structures at each charge that they held lowered the least energy at some Fermi level by over 0.1 eV in 11, in r²SCAN's first supercell. The median of those falls was 0.4 eV (17% of the gap), and the largest 1.9 eV. Counting unstable charges too, 27 of 424 states fell by over 0.1 eV. This record's values include no such further random structures.", "To scale any error here, 0.1 eV is 1.9% of this crystal's gap in HSE06. The tests and other runs of ours that the methods' notes cite mostly used earlier builds of the programs."], "on r²SCAN": ["Aligned by the mean electrostatic potential, HSE06's valence-band top lies 0.70 eV below r²SCAN's, and its conduction-band bottom 0.36 eV above r²SCAN's, whose gap is 4.15 eV with the supercell's settings. Unless it is said below, a deep level stays put while those edges move, so its depth changes by that edge's shift.", "With r²SCAN, VASP also relaxed the states that are stable or nearly so in a larger supercell, of 144 atoms whose images lie 12.5 Å apart, and corrected them likewise. That changed their energies by 0.00 eV at +1 and 0.00 eV at 0 with the electron trapped. The results include those changes, while the structures and the relaxation that follows a capture are the first cell's. Any other charge takes the change of the nearest one that was repeated without a trapped carrier. Counting from the valence-band top, the first cell alone gave (+1/0) at 4.80 eV.", "At the level (+1/0) the electron is localised on a single Zr (one with 1 F and 6 O neighbours). Its energy is taken from the orbital that it fills, in the distorted cell with that orbital empty, since r²SCAN would spread it out, and moves with the conduction-band bottom from r²SCAN to HSE06. It isn't known whether the defect can turn negative, since no starting structure put a second electron into the first one's distortion.", "At a charge of +1, it has 3 Zr at 2.17 to 2.30 Å and 2 O at 2.50 to 2.56 Å, where O had 3 Zr at 2.05 to 2.16 Å and 2 O at 2.55 to 2.58 Å. At a charge of 0 the defect has the localised electron. 53% of its orbital is on one Zr, with 9% on another Zr nearby. The first Zr's 6 bonds to O, of 2.05 to 2.24 Å, change by between −0.02 and +0.08 Å, and its bond to F, of 2.20 Å, hardly changes.", "At a charge of 0 the defect can capture a hole from the valence-band top, which frees 4.80 eV. The atoms then move, by 1.3 amu^½ Å in mass-weighted distance, and give 0.70 eV to phonons, so the emission peaks at 4.10 eV. Of that relaxation, 0.30 eV is the correction for the cell's size, mostly for the ions' polarisation beyond it. The motion and its forces are only those within the cell. By the forces that set off that motion, the phonons' mean energy is 69 meV, and so the Huang–Rhys factor is 10. That makes the band 0.52 eV wide at half its height in the cold, and 0.56 eV at 300 K. The two states' parabolas cross 6.0 eV up, which is the classical barrier to capture without light. Any error in HSE06's gap passes into these energies. Stiff modes rule the phonons' mean energy, so the Huang–Rhys factor is a lower bound. The hole is taken from its band's edge, though by this method it first traps itself in this crystal, by 0.38 eV, which would lower the zero-phonon line by as much. In our tests of an earlier version of this method in GaN, emission peaks were 0.15 to 0.9 eV too low, or 4 to 26% of its gap.", "F₂ and O₂ are taken as no richer than at 1000 K and 1 bar, and all else is at 0 K. With the Fermi level less than 4.26 eV above the valence-band top its energy is below zero, so it would form until it had pushed the Fermi level back.", "HSE06 often makes so wide a gap too narrow, by a few tenths of an eV or, in the widest, by over 2 eV, so levels may lie further from one edge or both than is given, and one just inside the true gap may be missed. The edges' error also passes into the formation energies of charged states, and of those with a shallow or localised carrier.", "The chemical potentials rest on energies at 0 K in r²SCAN, by our DFT code, of the elements, the host and any competing phases, each relaxed within its symmetry and searched for lower magnetic states in small cells. Those phases were picked from lists of known and predicted crystals by earlier calculations and learned potentials' estimates, so one may have been missed. Unmeasured cells that seem to be only the host with a little of the guest weren't counted."], "on HSE06": ["Our DFT code then relaxed the perfect cell and two of the defect's structures in HSE06, on the same lattice. The perfect cell's atoms moved by up to 0.01 Å, which gained 0.04 eV, and the defect's structures were given the same moves beforehand. The valence-band top and the gap of 5.29 eV are HSE06's by our DFT code for the crystal's own cell, whose atoms were relaxed likewise, but on a k-mesh and with its symmetry kept. That widened the gap by 0.08 eV.", "At each structure's end our DFT code searched for a lower electronic state, with the net spin free. The atoms were held in that search, so it can miss a state that is lower only once they have moved. For the states that count it found none more than 0.03 eV lower.", "With r²SCAN, VASP also relaxed the states that are stable or nearly so in a larger supercell, of 144 atoms whose images lie 12.5 Å apart, and corrected them likewise. That changed their energies by 0.00 eV at +1 and 0.00 eV at 0. HSE06 wasn't run in that cell, and its energies at those charges are given the same changes. Any other charge takes the change of the nearest one that was repeated without a trapped carrier. Where its own electron is spread and not trapped, that state takes the change of the one without it.", "As the Fermi level rises through the gap, the defect's charge goes from +1 to 0. (+1/0) lies 5.13 eV above the valence-band top and 0.16 eV below the conduction-band bottom. No negative state was found to be stable in the gap (but no starting structure put a second electron into the first one's distortion).", "Counting from the valence-band top, the study from r²SCAN's energies, in HSE06's gap of 5.21 eV on r²SCAN's structure, has (+1/0) at 4.80 eV. That study's energy at a charge of 0 isn't plain r²SCAN's, whose self-interaction tends to spread a carrier. The trapped electron's energy is taken from its orbital, as calculated in the same structure without that carrier.", "At a charge of +1, it has 3 Zr at 2.17 to 2.30 Å and 2 O at 2.50 to 2.55 Å, where O had 3 Zr at 2.05 to 2.15 Å and 2 O at 2.54 to 2.58 Å. At a charge of 0, with one unpaired electron and 43% of the atoms' spin on one Zr, it has 3 Zr at 2.14 to 2.29 Å and 2 O at 2.51 to 2.56 Å, where O had 3 Zr at 2.05 to 2.15 Å and 2 O at 2.54 to 2.58 Å.", "The defect's own relaxation in HSE06 gained 0.01 eV at +1 and 0.02 eV at 0. With self-interaction taken out, the study in r²SCAN traps an electron 0.40 eV from the conduction-band bottom, at a charge of 0. Methods can differ by half an eV or more on such a carrier, even on one structure.", "At a charge of 0 the defect can capture a hole from the valence-band top, which frees 5.13 eV. The atoms then move, by 1.5 amu^½ Å in mass-weighted distance, and give 0.84 eV to phonons, so the emission peaks at 4.29 eV. Of that relaxation, 0.32 eV is the correction for the cell's size, mostly for the ions' polarisation beyond it. The motion and its forces are only those within the cell. By the forces that set off that motion, the phonons' mean energy is 69 meV, and so the Huang–Rhys factor is 12. That makes the band 0.56 eV wide at half its height in the cold, and 0.61 eV at 300 K. The two states' parabolas cross 5.5 eV up, which is the classical barrier to capture without light. Any error in HSE06's gap passes into these energies. Stiff modes rule the phonons' mean energy, so the Huang–Rhys factor is a lower bound. This hybrid's light, as it's calculated here, wasn't checked against measurement.", "HSE06 often makes so wide a gap too narrow, by a few tenths of an eV or, in the widest, by over 2 eV, so levels may lie further from one edge or both than is given, and one just inside the true gap may be missed."], "on DD-RSH-CAM": ["Our DFT code then relaxed the perfect cell and two of the defect's structures in DD-RSH-CAM, on the same lattice. The perfect cell's atoms moved by up to 0.06 Å, which gained 0.17 eV, and the defect's structures were given the same moves beforehand. The valence-band top and the gap of 6.33 eV are DD-RSH-CAM's by our DFT code for the crystal's own cell, whose atoms were relaxed likewise, but on a k-mesh and with its symmetry kept. That widened the gap by 0.17 eV. DD-RSH-CAM's share of exact exchange falls from 100% at short range to 21% at long range, which is the inverse of the crystal's electronic permittivity, and is half way between at 0.3 Å. Where a band edge is made of d levels whose shell isn't full, DD-RSH-CAM's gap can be far too wide: by 1 to 3 eV in the monoxides from MnO to NiO (Liu et al., 2020, J. Phys.: Condens. Matter 32, 015502). In our tests it is 0.7 eV too wide in TiO₂, whose shell is empty, and in LiCoO₂, whose cobalt has no moment, it is 6.5 eV where HSE06 gives 4.2.", "At each structure's end our DFT code searched for a lower electronic state, with the net spin free. The atoms were held in that search, so it can miss a state that is lower only once they have moved. For the states that count it found none more than 0.03 eV lower.", "With r²SCAN, VASP also relaxed the states that are stable or nearly so in a larger supercell, of 144 atoms whose images lie 12.5 Å apart, and corrected them likewise. That changed their energies by 0.00 eV at +1 and 0.00 eV at 0. DD-RSH-CAM wasn't run in that cell, and its energies at those charges are given the same changes. Any other charge takes the change of the nearest one that was repeated without a trapped carrier. Where its own electron is spread and not trapped, that state takes the change of the one without it.", "As the Fermi level rises through the gap, the defect's charge goes from +1 to 0. (+1/0) lies 5.84 eV above the valence-band top and 0.48 eV below the conduction-band bottom. No negative state was found to be stable in the gap (but no starting structure put a second electron into the first one's distortion).", "Counting from the valence-band top, the study from r²SCAN's energies, in HSE06's gap of 5.2 eV, has (+1/0) at 4.80 eV. That puts (+1/0) 0.40 eV below HSE06's conduction-band bottom. That study's energy at a charge of 0 isn't plain r²SCAN's, whose self-interaction tends to spread a carrier. The trapped electron's energy is taken from its orbital, as calculated in the same structure without that carrier.", "At a charge of +1, it has 3 Zr at 2.17 to 2.29 Å and 2 O at 2.48 to 2.54 Å, where O had 3 Zr at 2.05 to 2.14 Å and 2 O at 2.53 to 2.56 Å. At a charge of 0, with one unpaired electron and 49% of the atoms' spin on one Zr, it has 3 Zr at 2.13 to 2.27 Å and 2 O at 2.49 to 2.56 Å, where O had 3 Zr at 2.05 to 2.14 Å and 2 O at 2.53 to 2.56 Å.", "The defect's own relaxation in DD-RSH-CAM gained 0.01 eV at +1 and 0.02 eV at 0. With self-interaction taken out, the study in r²SCAN traps an electron 0.40 eV from the conduction-band bottom, at a charge of 0. Methods can differ by half an eV or more on such a carrier, even on one structure.", "At a charge of 0 the defect can capture a hole from the valence-band top, which frees 5.84 eV. The atoms then move, by 1.5 amu^½ Å in mass-weighted distance, and give 0.94 eV to phonons, so the emission peaks at 4.91 eV. Of that relaxation, 0.33 eV is the correction for the cell's size, mostly for the ions' polarisation beyond it. The motion and its forces are only those within the cell. By the forces that set off that motion, the phonons' mean energy is 71 meV, and so the Huang–Rhys factor is 13. That makes the band 0.61 eV wide at half its height in the cold, and 0.65 eV at 300 K. The two states' parabolas cross 6.4 eV up, which is the classical barrier to capture without light. Any error in DD-RSH-CAM's gap passes into these energies. Stiff modes rule the phonons' mean energy, so the Huang–Rhys factor is a lower bound. This hybrid's light, as it's calculated here, wasn't checked against measurement."]}, "run_times": ["HSE06 single point, with a search for lower states, in our DFT code (72 atoms): 25 s on one H200.", "HSE06 relaxation, with a search for lower states, in our DFT code, 3 runs (72 atoms): 11 to 27 s each on one H200.", "HSE06 band edges of the host in our DFT code (12 atoms): 12 s on 16 vCPUs (AMD EPYC).", "HSE06 relaxation of the host's own cell in our DFT code (12 atoms): 41 s on 8 vCPUs (AMD EPYC).", "HSE06 band edges of the host in our DFT code (12 atoms): 31 s on 8 vCPUs (Intel Xeon).", "DD-RSH-CAM single point, with a search for lower states, in our DFT code, 2 runs (72 atoms): 22 to 23 s each on one H200.", "DD-RSH-CAM relaxation, with a search for lower states, in our DFT code, 3 runs (72 atoms): 28 to 46 s each on one H200.", "DD-RSH-CAM band edges of the host in our DFT code (12 atoms): 20 s on 16 vCPUs (AMD EPYC).", "DD-RSH-CAM relaxation of the host's own cell in our DFT code (12 atoms): 230 s on 8 vCPUs (Intel Xeon).", "DD-RSH-CAM band edges of the host in our DFT code (12 atoms): 51 s on 8 vCPUs (AMD EPYC).", "HSE06 single point, with a search for lower states, in our DFT code (72 atoms): 145 s on 8 vCPUs (Intel Xeon).", "HSE06 single point of a reference in our DFT code, 2 runs (2 atoms): 5 to 10 s each on 8 vCPUs (AMD EPYC).", "r²SCAN single point, with a search for lower states, in our DFT code, 3 runs (72 atoms): 52 to 56 s each on 8 vCPUs (AMD EPYC).", "r²SCAN single point of a reference in our DFT code, 2 runs (2 atoms): 5 to 12 s each on 8 vCPUs (AMD EPYC)."]}